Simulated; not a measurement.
{"formula": "C16H12Cl2OS", "space_group": "P2_1", "property": "refractive index and optical absorption", "method": {"name": "r²SCAN+rVV10 by independent particles, moved to HSE06's gap, without excitons, local fields, phonons or spin–orbit coupling", "program": "dft", "known_error": "In our tests on three crystals of molecules or rare-gas atoms the refractive index was 6 to 9% too high, partly because their relaxed cells are denser than the measured ones."}, "notes": ["Local fields, which are strong in a molecule or a molecular ion, would lower the index most along its bonds, and can halve the birefringence, though they hardly changed a carbonate's.", "The onsets rest on HSE06's gap, which is too narrow in such crystals, and leave out excitons, which lower a real edge and so take back much of that error, or reverse it. In our two tests, that gap lay 0.3 and 0.4 eV above the measured edge of absorption.", "Coordinates of k are in the reciprocal axes of the conventional cell."], "caution": "The crystal's structure or ground state is in some doubt; see the notes after the results.", "structure": {"cell": {"a": 12.859, "b": 3.798, "c": 13.993, "beta": 97.34}, "sites": [["C", "2a", 0.0055, 0, 0.2979], ["C", "2a", 0.0468, 0.0316, 0.3937], ["C", "2a", 0.0648, 0.8349, 0.2337], ["C", "2a", 0.1117, 0.4099, 0.9015], ["C", "2a", 0.1461, 0.8991, 0.4296], ["C", "2a", 0.1655, 0.7065, 0.268], ["C", "2a", 0.1815, 0.9323, 0.5308], ["C", "2a", 0.2051, 0.7363, 0.3637], ["C", "2a", 0.2678, 0.7879, 0.5815], ["C", "2a", 0.2886, 0.8454, 0.6849], ["C", "2a", 0.3845, 0.5797, 0.8306], ["C", "2a", 0.39, 0.7213, 0.7392], ["C", "2a", 0.4203, 0.1439, 0.2321], ["C", "2a", 0.4303, 0.001, 0.1425], ["C", "2a", 0.4723, 0.4648, 0.8895], ["C", "2a", 0.4894, 0.7502, 0.7095], ["H", "2a", 0.0011, 0.1623, 0.4432], ["H", "2a", 0.0716, 0.6065, 0.7259], ["H", "2a", 0.1177, 0.6933, 0.8912], ["H", "2a", 0.1323, 0.0903, 0.5721], ["H", "2a", 0.1426, 0.3422, 0.9754], ["H", "2a", 0.1542, 0.2673, 0.8511], ["H", "2a", 0.2109, 0.578, 0.2178], ["H", "2a", 0.2824, 0.6322, 0.3883], ["H", "2a", 0.3217, 0.6253, 0.5475], ["H", "2a", 0.308, 0.5594, 0.8544], ["H", "2a", 0.3441, 0.1716, 0.2564], ["H", "2a", 0.4655, 0.3503, 0.9592], ["O", "2a", 0.2244, -0.0174, 0.7317], ["S", "2a", 0.0231, 0.7727, 0.1116], ["Cl", "2a", 0.3183, 0.8725, 0.0681], ["Cl", "2a", 0.493, 0.4422, 0.4]], "relaxed_in": "r²SCAN+rVV10", "starting_structure": "a measured one from the Crystallography Open Database"}, "values": {"refractive_index_at_long_wavelengths": 2.04, "electronic_permittivity": 4.15, "refractive_index_at_589_nm": 2.5, "refractive_index_at_589_nm_by_polarisation": {"along b": 1.7, "at 20° from a": 1.95, "at 27° from c": 3.48}, "birefringence_at_long_wavelengths": 0.821, "birefringence_at_589_nm": 1.78, "abbe_number": null, "onset_of_direct_absorption_at_1_per_μm_eV": 2.28, "onset_above_band_gap_eV": 0.13, "onset_of_direct_absorption_at_10_per_μm_eV": 2.29, "direct_absorption_at_589_nm_per_μm": 0, "efficiency_of_an_ideal_solar_cell_0.5_μm_thick_by_direct_absorption_percent": 13.5}, "ground_state": {"method": "r²SCAN+rVV10", "program": "dft", "energy_above_hull_meV_per_atom": 204, "magnetic_order": "none"}, "notes_on_the_results": {"notes": ["Every transition is moved up by 0.56 eV, which makes the least direct gap 2.28 eV, as in HSE06. The band gap in HSE06 is 2.15 eV, and without phonons nothing is absorbed between the two.", "The transition across r²SCAN+rVV10's least direct gap, at the zone-boundary point k = (0, 0, 0.5), is allowed: its Kane energy 2|p|²/m is 1.19 eV, as a mean over polarisations. That is summed over the 2 transitions within about 0.03 eV of the lowest.", "Some polarisation reaches 1 per μm at 2.28 eV, and at 3.53 eV all of them do, a spread of 1.25 eV. The first polarisation lies at 24° from c and the last along b, 90° apart. In between, the strongest absorption falls back to 0.00 per μm, at 3.26 eV.", "Up to 9 eV, the mean ε₂, smoothed by 0.1 eV, has peaks of 5.3 at 2.8 eV, 2.4 at 4.1 eV, 4.3 at 5.5 eV and 1.7 at 6.8 eV.", "The mean index rises by 0.5095 from 656 to 486 nm, for an Abbe number of 3.0, which doesn't count, since the crystal absorbs at or near those wavelengths.", "Sunlight (AM1.5G) offers 11.5 mA/cm² above the band gap of 2.15 eV, of which a film 500 nm thick on a mirror, with no reflection at its front, absorbs 8.0 by direct transitions. With only the radiative loss of a perfect absorber with that gap, a film's efficiency would be 13.5%.", "The remaining notes are on the crystal's structure and ground state.", "In our tests on crystals of molecules, so narrow a gap in r²SCAN+rVV10 was typically 25 to 40% narrower than HSE06's, which may itself be too narrow."]}, "run_times": {"this_property": ["HSE06 single point with band energies (64 atoms, 18 k-points, bands at 7 k-points): 83 s on 32 vCPUs (Intel Xeon).", "r²SCAN+rVV10 single point with independent-particle optics (64 atoms, 28 k-points, 14-point k-mesh for the optics, 262 bands, k·p interpolation between the k-points): 98 s on 16 vCPUs (Intel Xeon).", "r²SCAN+rVV10 single point with independent-particle optics (64 atoms, 28 k-points, 1 k-point for the optics, 84 empty bands): 26 s on 16 vCPUs (AMD EPYC).", "Together these used 77 vCPU-minutes."]}}